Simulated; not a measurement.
{"formula": "BaTi2F11", "space_group": "Ima2", "property": "band gap and magnetic moments under pressure", "method": {"name": "r²SCAN, from cells of slightly less and more volume with the shape and atoms relaxed, at 0 K", "program": "dft", "known_error": "In our tests of r²SCAN on nine mostly stiff crystals without moments, the gap's dE/d ln V was on average 1.0 eV from the measured one and its dE/dP 7 meV per GPa, though a soft crystal's error per GPa can be many times that, and those tests say nothing of a magnet's slopes."}, "notes": ["The remaining notes are on the crystal's structure and ground state.", "Where the moments lie on non-metals, the gap in r²SCAN can be far narrower than a hybrid functional's.", "r²SCAN can choose the wrong magnetic order, or give one to a crystal that really has none."], "caution": "Some of these results are doubtful; see the notes after them.", "values": {"gap_slope_with_pressure_meV_per_GPa": null, "gap_slope_with_log_volume_eV": null, "least_direct_gap_slope_with_log_volume_eV": null, "log_moment_slope_with_log_volume": 0.05, "hydrostatic_bulk_modulus_GPa": 32.5}, "structure": {"cell": {"a": 11.395, "b": 7.898, "c": 10.903}, "sites": [["Ba", "4a", 0, 0, 0], ["Ti", "4b", 0.25, 0.1777, 0.2811], ["Ti", "4b", 0.25, 0.6988, 0.2274], ["F", "4b", 0.25, 0.0557, 0.7336], ["F", "4b", 0.25, 0.5471, 0.0748], ["F", "4b", 0.25, 0.5482, 0.8175], ["F", "8c", 0.1368, 0.1653, 0.1614], ["F", "8c", 0.1373, 0.2421, 0.8878], ["F", "8c", 0.1363, 0.6698, 0.346], ["F", "8c", 0.1363, 0.6926, 0.6374]], "relaxed_in": "r²SCAN", "starting_structure": "a calculated one from the Alexandria database"}, "ground_state": {"method": "r²SCAN", "program": "dft", "energy_above_hull_meV_per_atom": 84, "band_gap_eV": 1.39, "magnetic_order": "ferromagnetic", "kind_of_order_is_decided_in_this_method": false}, "notes_on_the_results": {"notes": ["With 2% less and more volume (steps of 0.02 in ln V), and the shape and atoms relaxed, in the same magnetic order, the pressure changes by +0.68 and −0.62 GPa, which is a bulk modulus of 32.5 GPa. Each 1% of volume changes a by 0.39%, b by 0.25% and c by 0.36%.", "The r²SCAN gap changes by −35 meV when squeezed and by +24 meV when stretched. Those make no single slope. The squeezed side alone gives a dE/d ln V of 1.73 eV and the stretched side 1.22, and neither counts as a result.", "The least direct gap changes by −35 meV when squeezed and by +24 meV when stretched. Those make no single slope. The squeezed side alone gives a dE/d ln V of 1.73 eV and the stretched side 1.22, and neither counts as a result.", "The integral of the spin density's size, which is 0.08 μB per atom, changes by −0.10% when squeezed and by +0.11% when stretched, so d ln m/d ln V is 0.05. The net moment doesn't change.", "A small strain leads to a lower energy, so the structure may be unstable, and these results are for it with its symmetry kept.", "The remaining notes are on the crystal's structure and ground state.", "The magnetic order is undecided, since the lowest states are too close to rank with confidence."]}, "run_times": {"this_property": ["r²SCAN relaxation in a fixed cell, 8 runs (28 atoms, 96 k-points, spin-polarised): from 50 s (4 steps) to 4.9 min (7 steps) on 16 vCPUs, summing to 17 min.", "r²SCAN single point with band energies, 3 runs (28 atoms, 96 k-points, bands at 40 k-points, spin-polarised): 31 to 63 s each on 16 vCPUs, summing to 2.5 min.", "Together these used 5.2 vCPU-hours."]}}